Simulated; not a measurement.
{"formula": "Ga2Al2As2O9", "space_group": "Pbam", "property": "point defect", "of": {"defect": "F on O's site", "site": ["O", "2c", 0, 0.5, 0]}, "method": {"name": "r²SCAN supercell at one k-point, searched from several starting structures in PBEsol, corrected for its size, and set against HSE06's band edges", "program": "VASP 6.6.1, with our DFT code for the band edges and the permittivity, and pydefect 0.10.1 for the correction"}, "notes": ["The remaining notes are on the crystal's structure and ground state.", "The gap in r²SCAN is typically 20 to 30% too narrow, by our tests."], "caution": "Some of these results are doubtful; see the notes after them.", "values": {"host_band_gap_eV": 5.0, "stable_charges": [1, -1], "transition_levels": [{"charges": "+1/-1", "above_valence_band_eV": 3.76, "below_conduction_band_eV": 1.24}], "formation_energy_with_fermi_level_at_valence_band_top_eV": {"+1": -1.65, "0": 2.38, "-1": 5.86}, "formation_energy_with_fermi_level_in_mid_gap_eV": 0.85, "growth_for_these_energies": {"favours_the_defect": "most", "chemical_potentials_from_elements_at_0_K_eV": {"F": -3.43, "O": -2.11}, "in_equilibrium_with": ["elemental As", "solid Ga₂O₃ from the Materials Project", "solid AlF₃ from the Materials Project"]}, "capture_of_a_carrier": {"charge_before": -1, "captures": "hole", "zero_phonon_line_eV": 3.49, "relaxation_energy_eV": 2.11, "mean_phonon_energy_meV": null, "huang_rhys_factor": null, "classical_barrier_to_nonradiative_capture_eV": null, "emission_peak_if_radiative_eV": 1.38, "emission_width_at_300_K_eV": 0.82}}, "structure": {"cell": {"a": 7.787, "b": 7.935, "c": 5.645}, "sites": [["Ga", "4g", 0.1559, 0.3376, 0], ["Al", "4e", 0, 0, 0.245], ["As", "4h", 0.1892, 0.6851, 0.5], ["O", "2c", 0, 0.5, 0], ["O", "4g", 0.1177, 0.8988, 0], ["O", "4h", 0.1354, 0.9082, 0.5], ["O", "8i", 0.1501, 0.1942, 0.2664]], "relaxed_in": "r²SCAN", "starting_structure": "a guess, made by putting other elements into another crystal's structure, and relaxing or resizing it with learned potentials"}, "ground_state": {"method": "r²SCAN", "program": "our DFT code", "energy_above_hull_meV_per_atom": 0, "magnetic_order": "none"}, "notes_on_the_results": {"notes": ["Charges from +1 to −1 were calculated, in a supercell of 60 atoms whose images lie 9.6 Å apart. There, at one mean-value k-point, away from Γ, VASP relaxed 13 defect structures with PBEsol, and then, with r²SCAN, the best at each charge that the defect held. A relaxation stops, often at its first step in the second functional, once it is predicted to gain under 4 meV more in the first or 8 meV in the second, and that gain is counted. One that runs out of steps may have up to 50 meV left. The size correction (after Kumagai and Oba) uses a static permittivity of 10.0 to 11.3 by axis. Of three sites it is on the one that is lowest at a charge of +1, by 0.12 and 0.31 eV in PBEsol. Its other charges were started only there, and on another site its levels may differ. Of the four sites that O has, only three were calculated.", "Aligned by the mean electrostatic potential, HSE06's valence-band top lies 0.58 eV below r²SCAN's, and its conduction-band bottom 0.35 eV above r²SCAN's, whose gap is 4.07 eV with the supercell's settings. Unless it is said below, a deep level stays put while those edges move, so its depth changes by that edge's shift.", "The level (+1/−1) takes more than one electron at once (negative U), and there the charge 0 lies 0.27 eV higher.", "At a charge of +1, it has 2 Ga at 1.93 Å, where O had 2 Ga at 1.77 Å. At a charge of −1, it has 2 Ga at 2.04 to 2.16 Å, where O had 2 Ga at 1.77 Å, and lies 1.6 Å off the site.", "At a charge of −1 the defect can capture a hole from the valence-band top, which frees 3.49 eV. The atoms then rearrange, by 11.7 amu^½ Å in mass-weighted distance, and give 2.11 eV to phonons, so the emission peaks at 1.38 eV. Of that relaxation, 0.38 eV is the correction for the cell's size, mostly for the ions' polarisation beyond it. The motion and its forces are only those within the cell. An atom moves by 1.5 Å or more, so that distance is too long if a like site lies nearer. By the forces that set off that motion, the phonons' mean energy is 31 meV, and so the Huang–Rhys factor is 68. That makes the band 0.60 eV wide at half its height in the cold, and 0.82 eV at 300 K. The two states' parabolas cross 0.23 eV up, which is the classical barrier to capture without light. Any error in HSE06's gap passes into these energies. This capture is at the level (0/−1), 3.49 eV above the valence-band top and 1.51 eV below the conduction-band bottom. That isn't among the levels above, since the state at a charge of 0 misses being stable by 0.27 eV where it comes nearest. In that state, with one unpaired electron and 49% of the atoms' spin on one Ga, it has 2 Ga at 1.84 to 2.17 Å, where O had 2 Ga at 1.77 Å, and lies 0.3 Å off the site. One pair of parabolas doesn't describe so long a move, so the phonons' energy, the Huang–Rhys factor and the barrier can't be trusted. The hole is taken from its band's edge, though by this method it first traps itself in this crystal, by 0.68 eV, which would lower the zero-phonon line by as much. In our tests in GaN, this method's emission peaks were 0.15 to 0.9 eV too low.", "F₂ and O₂ are taken as no richer than at 1000 K and 1 bar, and all else is at 0 K. With the Fermi level less than 1.65 eV above the valence-band top its energy is below zero, so it would form until it had pushed the Fermi level back.", "Only the nearest neighbours are listed, so longer bonds may be left out. HSE06 often makes so wide a gap too narrow, by a few tenths of an eV or, in the widest, by over 2 eV, so levels may lie further from one edge or both than is given, and one just inside the true gap may be missed. The edges' error also passes into the formation energies of charged states, and of those with a shallow or localised carrier."], "on_the_method": {"known_error": "Twenty donors' levels were 0.15 eV from measured ones on average, but the seven deeper than 0.1 eV were 0.4 off and the worst 1.4; formation energies were 0.5 eV off for Schottky and Frenkel pairs, nearly all in halides, and a like calculation of neutral oxygen vacancies was 0.8 eV off."}}, "run_times": {"this_property": ["Our DFT code, r²SCAN single point (30 atoms, 24 k-points): 20 s on 4 vCPUs (Intel Xeon).", "Our DFT code, HSE06 single point with band energies (30 atoms, 16 k-points, bands at 2 k-points): 2.4 min on 16 vCPUs (Intel Xeon).", "Our DFT code, r²SCAN single point with band energies (30 atoms, 54 k-points, bands at 4 k-points): 34 s on 4 vCPUs (Intel Xeon).", "Our DFT code, r²SCAN DFPT Γ-point phonons, permittivity and Born charges with their ground state (30 atoms, 24 k-points, further k-points of its own for the field's response): 80 s on 16 vCPUs (Intel Xeon).", "pydefect, finite-size charge corrections, 13 runs: 2 to 3 s each on 4 vCPUs, summing to 30 s.", "Its runs, timed or not, include those on the perfect crystal, and any on an element, but not those behind its hull of competing phases."]}}